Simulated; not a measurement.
{"formula": "MgZnSe2", "space_group": "Pmc2_1", "property": "point defect", "of": {"defect": "N on Se's site", "site": ["Se", "2b", 0.5, 0.3436, 0.8662]}, "method": {"name": "r²SCAN+rVV10 supercell at one k-point, searched from several starting structures in PBEsol, corrected for its size, and set against HSE06's band edges", "program": "VASP 6.6.1, with our DFT code for the band edges and the permittivity, and pydefect 0.10.1 for the correction", "known_error": "Twenty-four acceptors' levels were 0.26 eV from measured ones on average, and mostly too deep; formation energies were 0.5 eV off for Schottky and Frenkel pairs, nearly all in halides, and a like calculation of neutral oxygen vacancies was 0.8 eV off."}, "notes": ["Only the nearest neighbours are listed, so longer bonds may be left out.", "The remaining notes are on the crystal's structure and ground state.", "The gap in r²SCAN+rVV10 is typically 20 to 30% too narrow, by our tests."], "caution": "Some of these results are doubtful; see the notes after them.", "structure": {"cell": {"a": 4.081, "b": 7.11, "c": 6.685}, "sites": [["Mg", "2a", 0, 0.1706, 0], ["Zn", "2b", 0.5, 0.3363, 0.4994], ["Se", "2a", 0, 0.1738, 0.3841], ["Se", "2b", 0.5, 0.3436, 0.8662]], "relaxed_in": "r²SCAN+rVV10", "starting_structure": "a calculated one from the Alexandria database"}, "values": {"stable_charges": null, "transition_levels": null, "formation_energy_with_fermi_level_at_valence_band_top_eV": null, "formation_energy_with_fermi_level_in_mid_gap_eV": null}, "ground_state": {"method": "r²SCAN+rVV10", "program": "our DFT code", "energy_above_hull_meV_per_atom": 27, "magnetic_order": "none"}, "notes_on_the_results": {"notes": ["Charges from +1 to −1 were calculated, in a supercell of 48 atoms whose images lie 9.8 Å apart. There, at one mean-value k-point, away from Γ, VASP relaxed ten defect structures with PBEsol, and then, with r²SCAN+rVV10, the best at each charge that the defect held. A relaxation stops, often at its first step in the second functional, once it is predicted to gain under 4 meV more in the first or 8 meV in the second, and that gain is counted. One that runs out of steps may have up to 50 meV left. The size correction (after Kumagai and Oba) uses a static permittivity of 7.6 to 8.1 by axis. Of two sites it is on the one that is lowest at a charge of −1, by 0.17 eV in PBEsol. Its other charges were started only there, and on another site its levels may differ.", "The band edges are HSE06's, by our DFT code, 3.0 eV apart. Aligned by the mean electrostatic potential, HSE06's valence-band top lies 0.33 eV below r²SCAN+rVV10's, and its conduction-band bottom 0.18 eV above r²SCAN+rVV10's, whose gap is 2.49 eV with the supercell's settings. Unless it is said below, a deep level stays put while those edges move, so its depth changes by that edge's shift.", "The defect's levels aren't settled, since at a charge of +1 the whole cell rearranged. Started from the same rearrangement, the perfect supercell gains nothing that matters in PBEsol, so the rearrangement is the defect's own, and reaches too far for this cell.", "The study goes on without counting those runs of the defect, so none of the numbers below is settled. As the Fermi level rises through the gap, the defect's charge goes from 0 to −1. (0/−1) lies 0.53 eV above the valence-band top and 2.47 eV below the conduction-band bottom: its hole traps itself on a single N (one with 2 Mg and 2 Zn neighbours). That comes from the closed shell's own orbital, counted from the band edge, which avoids the self-interaction that spreads such a carrier. This level moves with that edge, so HSE06's shift is no part of its depth. In our tests a carrier that spreads this far over its neighbours came out 0.2 to 0.3 eV too deep in a cell of the usual size.", "At a charge of −1, it has 2 Zn at 1.95 Å and 2 Mg at 2.03 Å, where Se had 2 Zn at 2.45 Å and 2 Mg at 2.55 Å. At a charge of 0 the defect has the trapped hole. 40% of its orbital is on one N, with 6% on one Se nearby. The N's 2 bonds to Zn, of 1.95 Å, lengthen by 0.02 Å, and its 2 bonds to Mg, of 2.03 Å, lengthen by 0.10 Å.", "Formation energy, not settled: 1.56 eV with the Fermi level in mid-gap (2.53 eV at the valence-band top and 0.06 eV at the conduction-band bottom), under the conditions of growth that favour the defect most, with chemical potentials, counted from the elements at 0 K, of −1.03 eV for N and −1.66 eV for Se, in equilibrium with N₂ gas at 1000 K and 1 bar, elemental Zn and solid ZnSe from the Materials Project. These energies put the crystal 27 meV per atom above its competing phases of other formulas, which is within the functional's error, so it is taken as level with them, which narrows the chemical potentials' range or fixes them.", "At a charge of 0 the defect can capture an electron from the conduction-band bottom, which frees 2.47 eV. Its luminescence isn't settled, since its levels aren't, so these numbers are only for information. The atoms then move, by 1.4 amu^½ Å in mass-weighted distance, and give 0.28 eV to phonons, so the emission peaks at 2.19 eV. Of that relaxation, 0.11 eV is the correction for the cell's size, mostly for the ions' polarisation beyond it. The motion and its forces are only those within the cell. By the forces that set off that motion, the phonons' mean energy is 42 meV, and so the Huang–Rhys factor is 6.6. That makes the band 0.26 eV wide at half its height in the cold, and 0.31 eV at 300 K. The two states' parabolas cross 4.3 eV up, which is the classical barrier to capture without light. Any error in HSE06's gap passes into these energies.", "At a charge of +1 at least one starting structure didn't settle, or rearranged the whole cell, and is left out.", "These further numbers aren't settled. A state at a charge of +1 isn't counted, since the whole cell rearranged. If it is counted, then by r²SCAN+rVV10's own states, at +1, 0 and −1, without the trapped one, the uncounted state at a charge of +1 misses being stable by 0.55 eV.", "Another form of this crystal is 3 meV per atom lower, so this one may be unstable to a distortion that this supercell can't hold."]}, "run_times": {"this_property": ["Our DFT code, r²SCAN single point, 2 runs (8 atoms): 7 s (54 k-points) and 10 s (192 k-points) on 4 vCPUs (AMD EPYC).", "Our DFT code, r²SCAN single point with band energies, 2 runs (8 atoms, 54 k-points): 8 s (bands at 4 k-points) and 16 s (bands at 78 k-points) on 4 vCPUs (AMD EPYC).", "Our DFT code, HSE06 single point (8 atoms, 54 k-points): 43 s on 16 vCPUs (Intel Xeon).", "Our DFT code, r²SCAN single point with band energies (8 atoms, 108 k-points, bands at 4 k-points): 7 s on 4 vCPUs (AMD EPYC).", "Our DFT code, r²SCAN DFPT Γ-point phonons, permittivity and Born charges with their ground state (8 atoms, 90 k-points, further k-points of its own for the field's response): 95 s on 16 vCPUs (Intel Xeon).", "pydefect, finite-size charge corrections, 18 runs: 2 to 3 s each on 4 vCPUs (AMD EPYC), summing to 37 s.", "Its runs, timed or not, include those on the perfect crystal, and any on an element, but not those behind its hull of competing phases."]}}